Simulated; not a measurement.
{"guest": "W", "face": "ε-TaN(10-11)", "about": "W in place of N, from the face inwards. That bears on whether it gathers at the face of a growing film of TaN, or is buried in it. The face was cut from the crystal with a = 5.21, c = 2.91 Å, with N outermost.", "method": "Plane-wave PAW DFT in VASP 6.6.1, with its usual datasets at 450 eV. rev-vdW-DF2 made the structures, from the proposals of the learned potential PET-MAD. RPBE, BEEF-vdW and r²SCAN+rVV10 are single points on those, with all lengths scaled to each one's own lattice. The face is an ideal one, in a small cell with no other defect, and energies are electronic unless they say otherwise. The slab is Ta45N45, 11.6 Å thick with its lowest 33 atoms held, in a cell of 0.84 nm² by 25.2 Å. Its k-mesh is 2×2 shifted for structures and 4×4 shifted for energies, which are extrapolated from a Gaussian smearing of 0.2 eV, and have a dipole correction. The slab's runs have no spin, and each state was tested for a magnet from one start in rev-vdW-DF2. Against rev-vdW-DF2's, lengths are +0.8% in RPBE, +0.4% in BEEF-vdW, -0.2% in r²SCAN+rVV10. The guest is counted from solid W, and the atom that it replaces from NH3 less 3/2 H2, in the gas, which needn't be in equilibrium with this compound.", "search": "One N atom was replaced in each of 4 of its planes. At each site, PET-MAD relaxed 32 starts up to 1.5 Å off the site, and DFT the lowest one or two that stayed within 2.4 Å of it and left the other atoms on theirs. Any structure in which whole planes of the film had slid was set aside, even if lower, since these values are for the unfaulted film. The guest may be lower between the atoms, on top of the face, or where a neighbour has filled the site, none of which is sought here, and nor is any barrier.", "known_errors": ["Our check against measurements, mostly quoted ones, had only lone atoms in pure metals, with no halogen and only two on a lattice site. It added the interstitials' zero-point energies. For the deepest H's energy against the enthalpy of solution in the bulk, in 14 cases (H), rev-vdW-DF2 was off by a mean 0.11 eV (24% of their mean size), and by 21% in the changes between them, which met our mark. The first figure is 42% in RPBE, 52% in BEEF-vdW and 23% in r²SCAN+rVV10. For the face's state against the deepest, beside the enthalpy of segregation, in 15 cases (C, S, Si and H), rev-vdW-DF2 was off by a mean 0.29 eV (23% of their mean size), and by 56% in the changes between them, which missed our mark. The first figure is 25% in RPBE, 25% in BEEF-vdW and 30% in r²SCAN+rVV10. Those on a lattice site were off by 0.70 eV (50%) and 0.75 eV (79%), against measurements that we had marked beforehand as weak.", "In random samples, the differences between a case's states and tops moved by a mean 0.01 eV (1% of their mean size) and at most 0.10 eV, in 174 cases, with two more k-points each way in rev-vdW-DF2. Lone atoms' formation energies then moved by a mean 0.01 eV (1% of their mean size) and at most 0.14 eV, in 171 cases. The Bader charges' grid wasn't tested.", "Our DFT code, a second code with its own datasets, differed on the energies between states and tops by a mean 0.02 eV (1% of their mean size) and at most 0.14 eV, in 122 cases, and in r²SCAN+rVV10 by a mean 0.02 eV (1% of their mean size) and at most 0.15 eV, in 122 cases. It didn't repeat the formation energies.", "On lattice sites, a larger slab moved those differences in rev-vdW-DF2 by a mean 0.11 eV (13% of their mean size) and at most 0.53 eV, in 18 cases, and the formation energies by a mean 0.09 eV (5% of their mean size) and at most 0.59 eV, in 20 cases.", "Between the atoms, a larger slab moved those differences in rev-vdW-DF2 by a mean 0.08 eV (4% of their mean size) and at most 0.37 eV, in 9 cases, and the formation energies by a mean 0.05 eV (4% of their mean size) and at most 0.20 eV, in 9 cases.", "With three times the starts, on the same potential, 1 of 119 states and 1 of 15 tops were new or over 0.05 eV lower."], "sites": [{"site_under_the_outermost_atoms_Å": 0.0, "the_guest_lies": "beside or over the vacancy, rather than in it", "formation_energy_eV": {"rev-vdW-DF2": 4.65, "RPBE": 4.17, "BEEF-vdW": 4.5, "r²SCAN+rVV10": 4.88, "range": "0.71 eV, 16% of their mean size", "signs": "agree"}, "energy_over_that_at_4.8_Å_eV": {"rev-vdW-DF2": -5.23, "RPBE": -4.89, "BEEF-vdW": -5.09, "r²SCAN+rVV10": -5.48, "range": "0.59 eV, 11% of their mean size", "signs": "agree"}, "in_rev-vdW-DF2": {"move_off_the_site_Å": 1.16, "height_over_the_clean_face's_outermost_atoms_Å": 0.68, "nearest_neighbours_Å": {"N": [2.21], "Ta": [2.52, 2.52, 2.92]}, "bader_charge_e": -0.32, "largest_move_of_a_film_atom_Å": 0.17, "it_and_its_neighbours_Å": "W 0.00 0.00 0.68; N -0.65 1.57 -0.74; Ta -1.46 -0.34 -1.35; Ta 1.94 -0.25 -0.91; Ta 0.04 -2.65 -0.54"}}, {"site_under_the_outermost_atoms_Å": 0.8, "the_guest_lies": "beside or over the vacancy, rather than in it", "formation_energy_eV": {"rev-vdW-DF2": 3.59, "RPBE": 2.97, "BEEF-vdW": 3.38, "r²SCAN+rVV10": 3.73, "range": "0.76 eV, 22% of their mean size", "signs": "agree"}, "energy_over_that_at_4.8_Å_eV": {"rev-vdW-DF2": -6.28, "RPBE": -6.09, "BEEF-vdW": -6.2, "r²SCAN+rVV10": -6.63, "range": "0.54 eV, 9% of their mean size", "signs": "agree"}, "in_rev-vdW-DF2": {"move_off_the_site_Å": 1.29, "height_over_the_clean_face's_outermost_atoms_Å": 0.36, "nearest_neighbours_Å": {"N": [2.13], "Ta": [2.55, 2.58, 2.68, 2.95, 3.26]}, "bader_charge_e": -0.33, "largest_move_of_a_film_atom_Å": 0.21, "it_and_its_neighbours_Å": "W 0.00 0.00 0.36; N 0.57 -2.04 0.11; Ta -0.98 -1.65 -1.33; Ta 1.58 1.83 -0.54; Ta -1.94 1.38 -0.86; Ta 2.28 -1.41 -0.88; Ta 0.52 0.42 -2.82"}}, {"site_under_the_outermost_atoms_Å": 2.4, "outcome": "No minimum was found with the guest on that site. DFT's starts ended 3 with one of the film's atoms moved by over 1.5 Å."}, {"site_under_the_outermost_atoms_Å": 4.8, "the_guest_lies": "beside or over the vacancy, rather than in it", "formation_energy_eV": {"rev-vdW-DF2": 9.87, "RPBE": 9.07, "BEEF-vdW": 9.59, "r²SCAN+rVV10": 10.36, "range": "1.29 eV, 13% of their mean size", "signs": "agree"}, "in_rev-vdW-DF2": {"move_off_the_site_Å": 0.92, "height_over_the_clean_face's_outermost_atoms_Å": -4.32, "nearest_neighbours_Å": {"N": [2.29, 2.31], "Ta": [2.3, 2.38, 2.57, 2.69, 2.74, 2.98, 3.09]}, "bader_charge_e": -0.41, "largest_move_of_a_film_atom_Å": 0.72, "it_and_its_neighbours_Å": "W 0.00 0.00 -4.32; N 0.02 1.09 -2.30; Ta 1.20 0.66 -6.16; N 0.79 -2.17 -4.19; Ta -0.28 -1.26 -2.32; Ta -1.73 1.75 -3.59; Ta -1.06 -2.28 -5.27; Ta 1.74 1.84 -3.25; Ta -2.35 0.34 -6.11; Ta 2.70 -1.33 -3.63"}}], "doubts": ["Some of these results are doubtful; see the notes after them."], "notes_on_the_results": {"doubts": ["The state at 4.8 Å isn't the lowest that was found. A structure with one of the film's atoms moved by over 1.5 Å lies 2.19 eV lower, in rev-vdW-DF2 on the structures' mesh, and such structures weren't sought for themselves."]}, "run_times": ["rev-vdW-DF2 single points on a crystal at several volumes in VASP, 2 runs (1 to 6 atoms): 403 to 472 s each on 16 vCPUs (AMD EPYC).", "RPBE single points on a crystal at several volumes in VASP, 2 runs (1 to 6 atoms): 21 to 100 s each on 16 vCPUs (AMD EPYC).", "BEEF-vdW single points on a crystal at several volumes in VASP, 2 runs (1 to 6 atoms): 228 to 478 s each on 16 vCPUs (AMD EPYC, Intel Xeon).", "r²SCAN+rVV10 single points on a crystal at several volumes in VASP, 2 runs (1 to 6 atoms): 94 to 345 s each on 16 vCPUs (AMD EPYC, Intel Xeon).", "a search with the learned potential PET-MAD, 5 runs (90 atoms): 64 to 194 s each on 16 vCPUs (AMD EPYC, Intel Xeon).", "rev-vdW-DF2 relaxation of a slab in VASP, with the learned potential PET-MAD choosing the steps, 9 runs (90 atoms): 694 to 4,450 s each on 16 vCPUs (AMD EPYC, Intel Xeon).", "rev-vdW-DF2 single point on a slab in VASP, with Bader's charges by critic2, 4 runs (90 atoms): 1,038 to 2,000 s each on 16 vCPUs (AMD EPYC).", "RPBE, BEEF-vdW and r²SCAN+rVV10 single points on a slab in VASP, 4 runs (90 atoms): 4,599 to 7,057 s each on 16 vCPUs (AMD EPYC, Intel Xeon).", "rev-vdW-DF2 test for spin in VASP, 4 runs (90 atoms): 919 to 2,079 s each on 16 vCPUs (AMD EPYC, Intel Xeon).", "rev-vdW-DF2 relaxation of a molecule, and its single points in four functionals, in VASP, 2 runs (2 to 4 atoms): 132 to 197 s each on 16 vCPUs (AMD EPYC, Intel Xeon)."]}